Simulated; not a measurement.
{"formula": "BaPtF", "space_group": "R-3m", "property": "orbital make-up of the electronic states", "method": {"name": "r²SCAN, with Löwdin's projections of the states", "program": "our DFT code", "known_error": "In our tests on 61 crystals, our DFT code and VASP agreed within 0.05 eV on a centre and 1 point on a share nine times in ten, but another choice of orbitals often changes a share by 10 to 60% of itself, and typically moves a centre by 0.1 eV, or by 0.3 for an early metal's d and 0.7 for a metal's p."}, "notes": ["Our DFT code projects the states on free atoms' orbitals, made orthogonal by Löwdin's method, and our own script averages over energy, so counts and shares are approximate.", "A shell's centre is the mean energy of the middle 80% of its filled states, over all its element's atoms, and its marks are the means around their 10% and 90% points. Its count includes its share of the bonds, so a formally empty shell has one too.", "What a shell has below the lowest energy that is counted, as in the 2s bands of N, O and F, is left out, so its count can be short.", "Energies are from the valence-band top, and states are counted down to −12 eV, or −17 for Ba 5p. A shell may have gaps between its marks, so its centre is a mean and needn't be a level. Weight in a distant band can pull a mark far out, and the centre too.", "The shares of the highest filled and the lowest empty state are means over any states that are degenerate with them. Those within 0.3 eV can differ, since a flatter band nearby can outweigh that state.", "The empty d shell of Ba is projected on for the shares, and not for the counts.", "The d shell of Ba is wide enough to take in part of the neighbours' states, so its weight in the filled states can be too high.", "These states are calculated without spin–orbit coupling, which would split Ba 5p and Pt 5d."], "caution": "Some of these results are doubtful; see the notes after them.", "structure": {"cell": {"a": 4.382, "c": 25.036}, "sites": [["Ba", "6c", 0, 0, 0.0934], ["Pt", "6c", 0, 0, 0.3346], ["F", "6c", 0, 0, 0.2007]], "relaxed_in": "r²SCAN", "starting_structure": "a calculated one from the Alexandria database"}, "values": {"filled_shells": {"Ba 5p": {"electrons_per_atom": 6.0, "centre_eV": -12.88, "lower_mark_eV": -13.1, "upper_mark_eV": -12.2}, "Pt 5d": {"electrons_per_atom": 9.2, "centre_eV": -2.36, "lower_mark_eV": -4.3, "upper_mark_eV": -0.4}, "F 2p": {"electrons_per_atom": 5.7, "centre_eV": -5.36, "lower_mark_eV": -5.7, "upper_mark_eV": -5.0}}, "shares_within_0.3_eV_of_the_valence_band_top_percent": {"Pt 5d": 90, "Ba 5d": 5, "the rest": 6}, "shares_within_0.3_eV_of_the_conduction_band_bottom_percent": {"Ba 5d": 16, "Pt 5d": 5, "F 2p": 2, "the rest": 77}, "shares_of_the_highest_filled_state_percent": {"Pt 5d": 98, "Ba 5d": 1, "the rest": 1}, "shares_of_the_lowest_empty_state_percent": {"Ba 5d": 14, "Pt 5d": 3, "F 2p": 1, "the rest": 82}}, "ground_state": {"method": "r²SCAN", "program": "our DFT code", "energy_above_hull_meV_per_atom": 66, "magnetic_order": "none"}, "notes_on_the_results": {"notes": ["The highest energy at which Ba 5p holds most of the states is −12.65 eV, and the next band begins 6.60 eV above that.", "The rest of the states lies in shells that aren't named, such as most elements' outer s, or in no orbital, as between the atoms. At the conduction-band bottom it is so large that the named shells are a poor description. Most metals' empty p shells aren't projected on, so their neighbours' counts and shares take in part of that weight.", "The remaining notes are on the crystal's structure and ground state.", "In our tests on compounds of Rh, Ir, Pd, Pt or Au with oxygen or a halogen, so narrow a gap in r²SCAN was typically 45 to 65% narrower than HSE06's, which may itself be too wide."]}, "run_times": {"this_property": ["Our DFT code, r²SCAN single point with density of states, 2 runs (6 atoms, 8×8×8 k-mesh, 15×15×15 k-mesh for the density of states): 13 to 17 s each on 16 vCPUs (AMD EPYC).", "Of these, the runs added for the analysis of the shells (methods run: r²SCAN) used 4.5 vCPU-minutes.", "Of these, the runs added for the analysis of the band edges (methods run: r²SCAN) used 3.5 vCPU-minutes.", "A calculation may also rest on runs that weren't added for it."]}}